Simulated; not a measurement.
{"formula": "K2PdAs2", "space_group": "Cmcm", "property": "spin–orbit splittings at the band edges", "method": {"name": "r²SCAN with spin–orbit coupling", "program": "dft", "known_error": "In our tests on 11 semiconductors with no atom heavier than tellurium, r²SCAN's split-off energies were typically 5% under the measured ones (in Carrier and Wei, arXiv:cond-mat/0403409), while its gaps are usually too narrow, and its spin splittings have had only one test against measurement (Sakano et al., arXiv:1205.3005)."}, "notes": ["The bands, and so the gap, were made self-consistent with spin–orbit coupling, with no atom moved.", "The crystal has an inversion, which with time reversal keeps every level twofold, so no band's spins are split.", "Coordinates of k are in the reciprocal axes of the conventional cell."], "caution": "The crystal's structure or ground state is in some doubt; see the notes after the results.", "structure": {"cell": {"a": 6.437, "b": 14.308, "c": 5.954}, "sites": [["K", "4c", 0, 0.2046, 0.25], ["K", "4c", 0, 0.5821, 0.25], ["Pd", "4a", 0, 0, 0], ["As", "8g", 0.1871, 0.8869, 0.25]], "relaxed_in": "r²SCAN+rVV10", "starting_structure": "a calculated one from the Materials Project"}, "values": {"r²SCAN_gap_without_the_coupling_eV": 0.85, "r²SCAN_gap_with_the_coupling_eV": 0.85, "valence_top_at": "near k = (0.36, 0.97, 0)", "conduction_bottom_at": "near k = (0.53, 0.03, 0.33)", "valence_spin_splitting_meV": 0, "valence_spin_splitting_coefficient_α_eV_Å": 0, "conduction_spin_splitting_meV": 0, "conduction_spin_splitting_coefficient_α_eV_Å": 0}, "ground_state": {"method": "r²SCAN+rVV10", "program": "dft", "energy_above_hull_meV_per_atom": 0, "magnetic_order": "none"}, "notes_on_the_results": {"notes": ["Without the coupling, neither edge is a threefold level that lies clear of the other bands, so no split-off energy is given.", "The remaining notes are on the crystal's structure and ground state.", "At its size, the gap in r²SCAN+rVV10 is typically 20 to 40% too narrow, by our tests, and can be under half the real one."]}, "run_times": {"this_property": ["r²SCAN single point, 2 runs (10 atoms): 6 s (36 k-points) and 15 s (160 k-points) on 4 vCPUs (AMD EPYC).", "r²SCAN single point with band energies (10 atoms, 96 k-points, bands at 98 k-points): 11 s on 16 vCPUs (AMD EPYC).", "r²SCAN single point with band energies, 2 runs (10 atoms, 96 k-points): 17 s (bands at 36 k-points) and 18 s (bands at 24 k-points) on 4 vCPUs (AMD EPYC).", "r²SCAN+SOC single point with band energies (10 atoms, 75 k-points, with a search for the band edges over many further k-points): 16 s on 16 vCPUs (AMD EPYC).", "Together these used 11 vCPU-minutes."]}}